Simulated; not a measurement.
{"formula": "Fe2Ni9Au", "space_group": "P4/mmm", "property": "relaxed structure and formation energy", "method": {"name": "r²SCAN", "program": "dft", "known_error": "On magnetic metals in our tests, it missed measured formation enthalpies by 0.08 eV per atom and volumes by 2% on average. Its competing phases and elements may have used any of our builds. Put on one zero, their energies agreed within 0.13 meV per atom in nine of ten, but about one magnetic run in fifty ended in another state."}, "notes": ["A learned potential took the relaxation's first steps, and DFT finished it. No distortion of lower symmetry was looked for, except any that an order of spins or orbitals brings, so the crystal may be unstable against one.", "The values with spin–orbit coupling rest on a further run, with no atom moved and the spins started along c. All the others leave it out.", "The hull is built from a list of measured and predicted phases of these elements, in the same method. Most of those were relaxed by a learned potential and then loosely by DFT, which in a few left the potential's cell as it was.", "In our tests the cohesive energies of 22 transition metals missed by 0.4 eV per atom on average, and a compound carries its elements' errors in proportion.", "The states at the Fermi level are averaged over about 0.1 eV.", "A label such as Ni1 counts that element's sites, in the structure's order.", "The formation energy is relative to ferromagnetic bcc Fe, ferromagnetic fcc Ni and fcc Au.", "Our list of phases has no other structure of this formula, so none was compared.", "r²SCAN puts the magnetic metals Cr, Fe and Co too low in energy beside many of their compounds, so one that has been made can seem unstable, most of all where that element is among its competing phases. In our tests, the formation energies of CoSb, Co₂P, Zr₂Co, HfCo₂, FeGe, FeSi and Cr₃Si lay about 0.1 to 0.2 eV per atom above measured ones, but those of Pt's alloys with Cr or Fe (CrPt₃, FePt, FePt₃ and Fe₃Pt) lay about as far below.", "r²SCAN can give a metal moments that are too large, or that the real one lacks, and can choose the wrong order."], "values": {"formation_energy_eV_per_atom": -0.052, "energy_above_hull_meV_per_atom": 35, "cohesive_energy_eV_per_atom": 4.6, "band_gap_eV": 0.0, "states_at_fermi_level_per_eV_per_atom": 0.65, "unenhanced_sommerfeld_coefficient_mJ_per_K2_per_mol_of_atoms": 1.53, "density_g_per_cm3": 10.23, "volume_Å3_per_atom": 11.32, "magnetic_order": "ferromagnetic", "kind_of_order_is_decided_in_this_method": true, "net_moment_μB_per_formula_unit": 12.49, "formation_energy_with_spin_orbit_eV_per_atom": -0.059, "band_gap_with_spin_orbit_eV": 0.0, "states_at_fermi_level_with_spin_orbit_per_eV_per_atom": 0.63, "dimensions_of_bonding": 3, "is_polar": false, "nearest_neighbours_Å": {"Fe–Ni": 2.45, "Ni–Ni": 2.46, "Ni–Au": 2.52}, "neighbours": {"Fe": "12 Ni (4 at 2.45, 4 at 2.49 and 4 at 2.52 Å) [cuboctahedron]", "Ni1": "4 Au at 2.52 Å and 8 Ni at 2.62 Å [cuboctahedron]", "Ni2": "8 Ni (4 at 2.48 and 4 at 2.52 Å) and 4 Fe at 2.49 Å [cuboctahedron]", "Ni3": "8 Ni (4 at 2.46 and 4 at 2.48 Å) and 4 Fe at 2.52 Å [cuboctahedron]", "Ni4": "2 Fe at 2.45 Å, 8 Ni (2 at 2.46, 4 at 2.52 and 2 at 2.62 Å) and 2 Au at 2.62 Å [cuboctahedron]", "Au": "12 Ni (4 at 2.52 and 8 at 2.62 Å) [cuboctahedron]"}, "shortest_distances_of_other_pairs_Å": {"Fe–Fe": 3.48, "Au–Au": 3.57, "Fe–Au": 3.59}, "lowest_mixture_of_other_formulas": [{"formula": "FeNi3", "space_group": "Pm-3m", "share_of_atoms": 0.467, "formation_energy_eV_per_atom": -0.13, "structure_is_from": "the Materials Project"}, {"formula": "FeNi8", "space_group": "I4/mmm", "share_of_atoms": 0.45, "formation_energy_eV_per_atom": -0.06, "structure_is_from": "Alexandria"}, {"formula": "Au", "share_of_atoms": 0.083}], "energy_above_that_mixture_meV_per_atom": 35}, "structure": {"cell": {"a": 3.57, "c": 10.664}, "sites": [["Fe", "2g", 0, 0, 0.3367], ["Ni", "1c", 0.5, 0.5, 0], ["Ni", "2e", 0, 0.5, 0.5], ["Ni", "2h", 0.5, 0.5, 0.339], ["Ni", "4i", 0, 0.5, 0.1797], ["Au", "1a", 0, 0, 0]], "relaxed_in": "r²SCAN", "before_relaxation": {"source": "a guess, made by putting other elements into a known structure and scaling its cell", "space_group": "P4/mmm", "cell": {"a": 3.584, "c": 10.737}, "sites": [["Fe", "2g", 0, 0, 0.3311], ["Ni", "1c", 0.5, 0.5, 0], ["Ni", "2e", 0, 0.5, 0.5], ["Ni", "2h", 0.5, 0.5, 0.3345], ["Ni", "4i", 0, 0.5, 0.1688], ["Au", "1a", 0, 0, 0]]}}, "run_times": {"relaxation_and_ground_state": ["The learned potential PET-OMat, first guess at the structure, which DFT may not use (12 atoms): 9 s on 4 vCPUs (AMD EPYC).", "r²SCAN single point, 5 runs (12 atoms): from 12 s (256 k-points, light settings) to 42 s (256 k-points, spin-polarised, light settings) on 4 vCPUs (Intel Xeon), summing to 2.2 min.", "r²SCAN single point, 13 runs (spin-polarised): from 14 s (24 atoms, 128 k-points, light settings) to 2.2 min (48 atoms, 64 k-points, light settings) on 16 vCPUs, summing to 10 min.", "r²SCAN relaxation, 3 runs (spin-polarised, 5 steps): from 18 s (12 atoms, 288 k-points) to 80 s (24 atoms, 392 k-points) on 16 vCPUs (Intel Xeon), summing to 2.3 min.", "r²SCAN single point with band energies (12 atoms, 726 k-points, bands at 164 k-points, spin-polarised): 32 s on 16 vCPUs (Intel Xeon).", "r²SCAN single point with density of states (12 atoms, 128 k-points, 1,024-point k-mesh for the density of states, spin-polarised): 27 s on 16 vCPUs (Intel Xeon).", "r²SCAN+SOC single point with density of states (12 atoms, 128 k-points, 1,024-point k-mesh for the density of states): 82 s on 16 vCPUs (Intel Xeon).", "Together these used 4.1 vCPU-hours."]}}